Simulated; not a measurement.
{"formula": "TlIO3", "space_group": "R3m", "property": "band gap", "method": {"name": "HSE06, without phonons or spin–orbit coupling, but for the values that name the coupling", "program": "dft", "known_error": "In our tests on ten halides of Tl or Pb, HSE06 without spin–orbit coupling missed the measured gap by 0.3 eV on average, either way."}, "notes": ["The change that spin–orbit coupling makes to the gap is from HSE06 made self-consistent with it.", "In our tests on five halides of Tl or Pb, HSE06's gap with the coupling was 0.4 to 1.0 eV narrower than the measured one.", "Coordinates of k are in the reciprocal axes of the conventional cell."], "values": {"band_gap_eV": 3.8, "gap_type": "direct", "valence_top_at": "zone-boundary point k = (0, 0, 1.5)", "conduction_bottom_at": "zone-boundary point k = (0, 0, 1.5)", "least_direct_gap_eV": 3.8, "band_gap_with_spin_orbit_eV": 3.54, "gap_type_with_spin_orbit": "indirect, but nearly direct", "least_direct_gap_with_spin_orbit_eV": 3.55}, "structure": {"cell": {"a": 6.311, "c": 8.069}, "sites": [["Tl", "3a", 0, 0, 0], ["I", "3a", 0, 0, 0.4894], ["O", "9b", 0.186, 0.814, 0.2609]], "relaxed_in": "r²SCAN", "starting_structure": "a calculated one from the Materials Project"}, "ground_state": {"method": "r²SCAN", "program": "dft", "energy_above_hull_meV_per_atom": 0, "band_gap_eV": 3.09, "band_gap_with_spin_orbit_eV": 2.84, "magnetic_order": "none"}, "run_times": {"this_property": ["HSE06 single point with band energies, 2 runs (5 atoms): 9 s (54 k-points, bands at 3 k-points) and 9 s (50 k-points, bands at 2 k-points) on 16 vCPUs (AMD EPYC).", "HSE06+SOC single point with band energies (5 atoms, 50 k-points, bands at 2 k-points): 41 s on 16 vCPUs (AMD EPYC).", "Together these used 16 vCPU-minutes."]}}